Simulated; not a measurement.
{"formula": "Sb2AsSe", "space_group": "Cm", "property": "surface energy and work function", "of": {"face": "(0 0 1)", "terminations": ["Se, with Sb at 0.58 Å beneath it as cut", "As, with Sb at 0.13 Å beneath it as cut"]}, "method": {"name": "r²SCAN+rVV10 on a slab", "program": "dft", "known_error": "In our r²SCAN tests, work functions were 0.2 eV too low on average and up to 0.7 (37 faces of 16 crystals), and five elements' mean surface energies within 21% of measurement; compounds' are untested."}, "notes": ["The surface stress is rough: in our test on one face of a metal, it went from 0.8 to 1.9 N/m with the mesh and the thickness.", "Layers, chains or molecules can stay where the learned potential left them, with forces under the limit, so the outer atoms' moves are unsure.", "The cut breaks 8.6 Sb–Se (2.96 Å) bonds per nm², besides 8.6 Sb–As (3.31 Å) contacts, for the two new faces together.", "The slab's two sides differ, so its energy and stress are their means, and any pair of numbers is in the order of the terminations.", "The slab is bare and stoichiometric. A learned potential (PET-OMat) chose its cut and starting positions, from which r²SCAN+rVV10 relaxed it, with its middle held. A reconstruction may have been missed, and no other thickness was tried.", "The values leave out spin–orbit coupling."], "caution": "Some of these results are doubtful; see the notes after them.", "values": {"mean_surface_energy_J_per_m2": 0.14, "work_function_eV": [4.43, 4.7], "mean_tensile_surface_stress_averaged_over_directions_N_per_m": 0.3, "outer_atoms_move_out_from_slab_middle_A": [{"Se": -0.25}, {"As": 0.28}]}, "structure": {"cell": {"a": 11.956, "b": 3.894, "c": 4.493, "beta": 94.84}, "sites": [["Sb", "2a", 0, 0, 0], ["Sb", "2a", 0.2555, 0, 0.3739], ["As", "2a", 0.4813, 0, 0.4033], ["Se", "2a", 0.7648, 0, 0.8702]], "relaxed_in": "r²SCAN+rVV10", "starting_structure": "a calculated one from the Alexandria database", "slab": {"atoms": 32, "thickness_A": 17.9, "surface_cell": {"a": 6.29, "b": 7.79, "gamma": 108.0}}}, "ground_state": {"method": "r²SCAN+rVV10", "program": "dft", "energy_above_hull_meV_per_atom": 118, "magnetic_order": "none"}, "notes_on_the_results": {"notes": ["Relaxing forms new Sb–Sb bonds of 2.86 Å, and doubles the face's cell.", "It moves Sb atoms by up to 1.1 Å, so the values are of a face that has rearranged, and may no longer end as it was cut."]}, "run_times": {"this_property": ["The learned potential PET-OMat, first guess at the structure, which DFT may not use (4 atoms): 8 s on 4 vCPUs (Intel Xeon).", "The learned potential PET-OMat, screening and relaxations of candidate slabs, 3 runs (at most 112 atoms): from 36 s (1 face) to 2.5 min (14 faces) on 16 vCPUs, summing to 4.3 min.", "r²SCAN+rVV10 relaxation in a fixed cell, 4 runs (cell with vacuum): from 17 s (12 atoms, 90 k-points, 6 steps) to 3.0 min (32 atoms, 30 k-points, 8 steps) on 16 vCPUs, summing to 6.0 min.", "r²SCAN+rVV10 single point, 7 runs: from 16 s (4 atoms, 1,862 k-points) to 2.8 min (32 atoms, 63 k-points, cell with vacuum) on 16 vCPUs, summing to 7.8 min.", "Together these used 4.8 vCPU-hours.", "These runs were for 4 cuts of its faces together."]}}